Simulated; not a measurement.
{"formula": "Co3Al2B2", "space_group": "Cmmm", "property": "phonon-limited electrical resistivity", "method": {"name": "An attempt at harmonic phonons and their coupling to the electrons by linear response in r²SCAN, without spin–orbit coupling", "program": "dft", "known_error": "In our tests, several metals that have been made had an imaginary phonon in PBEsol, and of the 48 that didn't, three had one in r²SCAN."}, "notes": ["The run wasn't on the structure given, but on the one to which it relaxes again in r²SCAN without moments.", "The remaining notes are on the crystal's structure and ground state.", "r²SCAN puts the magnetic metals Cr, Fe and Co too low in energy beside many of their compounds, so one that has been made can seem unstable, most of all where that element is among its competing phases.", "r²SCAN can give a metal moments that are too large, or that the real one lacks, and can choose the wrong order."], "values": {"resistivity_300K_microohm_cm": null}, "structure": {"cell": {"a": 2.96, "b": 16.533, "c": 2.763}, "sites": [["Co", "2a", 0, 0, 0], ["Co", "4i", 0, 0.1819, 0], ["Al", "4j", 0, 0.4176, 0.5], ["B", "4j", 0, 0.279, 0.5]], "relaxed_in": "r²SCAN", "starting_structure": "a calculated one, made by putting other elements into a structure from the Materials Project or the Crystallography Open Database and relaxing it with the learned potential PET-OMat"}, "ground_state": {"method": "r²SCAN", "program": "dft", "energy_above_hull_meV_per_atom": 46, "magnetic_order": "ferromagnetic"}, "notes_on_the_results": {"notes": ["No value is given. The ground state has moments, which a run in PBEsol didn't keep, and this calculation is of the crystal without them.", "In r²SCAN it has an imaginary harmonic phonon, of 6.0i meV at q = (0.4, 0, 0.33) in the reciprocal axes of the cell that is given. The crystal may distort, or be held by its atoms' own motion, or the functional may be wrong. In that phonon, Co has 69% of the atoms' mean square displacement and B 30%. That displacement is 67% along a and 32% along c. Of the mean square motion between Co and its nearest neighbours (Al and B), 10% is along the bonds and the rest across them. There were 2 runs, in which the phonons' mesh, the k-points and the Fermi surface's mesh stood for supercells of the following widths. At 11, 33 and 88 Å, a calculated phonon was imaginary, at 2.2i meV. At 14, 28 and 111 Å, a calculated phonon was imaginary, at 6.0i meV."]}, "run_times": {"this_property": ["r²SCAN single point, 2 runs (7 atoms): 4 s (120 k-points) and 9 s (1,248 k-points) on 4 vCPUs (AMD EPYC).", "r²SCAN relaxation (7 atoms, 640 k-points, 7 steps): 11 s on 16 vCPUs (AMD EPYC).", "r²SCAN DFPT electron–phonon coupling with its ground state, Boltzmann resistivity and Eliashberg equations, completed despite an imaginary phonon (7 atoms, 540 k-points, 20-point q-mesh, 10,240-point fine k- and q-mesh): 32 min on 60 vCPUs (Intel Xeon).", "r²SCAN DFPT electron–phonon coupling with its ground state, Boltzmann resistivity and Eliashberg equations, stopped early after an imaginary phonon (7 atoms, 240 k-points, 30-point q-mesh): 1.9 min on 60 vCPUs (Intel Xeon).", "Together these used 34 vCPU-hours."]}}